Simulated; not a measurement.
{"formula": "Na3Tl3PuBr8", "space_group": "R-3m", "property": "altermagnetism and spin splitting", "method": {"name": "r²SCAN+U (U = 1 eV on Pu)", "program": "dft", "known_error": "Its classing of a given order agreed with a second analysis for all 137 antiferromagnets in our tests, so it is as sure as the calculated order and structure."}, "notes": ["These values belong to the calculated collinear order, which may well not be the real one, and another order would have others.", "The values leave out spin–orbit coupling.", "The remaining notes are on the crystal's structure and ground state.", "The moments on plutonium are the spins alone, without the orbital moment, which opposes the spin and is usually as large or larger. The real moments on plutonium, and their order, may be quite different, or they may vanish. With five 5f electrons plutonium's real moment is about 1 μB at most, and with six it is zero, so a larger spin here doesn't mean a larger real moment.", "With spin–orbit coupling a gap in r²SCAN+U is usually too narrow, so it needn't be nearer the real one than the gap without.", "r²SCAN+U can choose the wrong magnetic order, or give one to a crystal that really has none."], "structure": {"cell": {"a": 8.719, "c": 23.083}, "sites": [["Na", "9d", 0.5, 0, 0.5], ["Tl", "9e", 0.5, 0, 0], ["Pu", "3b", 0, 0, 0.5], ["Br", "6c", 0, 0, 0.2377], ["Br", "18h", 0.1674, 0.8326, 0.5717]], "relaxed_in": "r²SCAN+U (U = 1 eV on Pu)", "starting_structure": "a calculated one from the Alexandria database"}, "values": {"is_altermagnet": false, "largest_spin_moment_within_a_sphere_μB": 5.53}, "ground_state": {"method": "r²SCAN+U", "program": "dft", "energy_above_hull_meV_per_atom": 64, "magnetic_order": "antiferromagnetic"}, "notes_on_the_results": {"notes": ["In the calculated order, spins are opposed in 2/3 of the Pu–Pu pairs at 8.72 Å and in 2/3 at 9.19 Å. The real crystal's pattern can be another.", "It isn't an altermagnet, since a translation takes one spin's atoms to the other's, which makes the two spins' bands the same at every k-point. None of the orders that were searched is one.", "The remaining notes are on the crystal's structure and ground state.", "The spins lie 8.7 Å or more apart and hardly couple, so they would be paramagnetic at all but the lowest temperatures."]}}